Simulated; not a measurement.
{"formula": "RbCuHfTe3", "space_group": "P2_1/m", "property": "electric field gradients and quadrupole couplings", "method": {"name": "r²SCAN+rVV10", "program": "dft", "known_error": "In our tests on 74 crystals, 83 quadrupole couplings of various elements lay typically 10% from the measured ones, and within 25% four times in five, though small ones can be far off."}, "notes": ["The gradients are for atoms at rest. Vzz is the tensor's principal value of largest size. A coupling is the size of eQVzz/h, for the isotope's tabulated quadrupole moment Q (Stone, IAEA, INDC(NDS)-0833, 2021). A site's number counts its element's sites in the structure's order.", "Spin–orbit coupling is left out, which can move the gradients at and beside Hf and Te. In our tests it moved some heavy elements' by next to nothing, and Bi's in Bi₂Se₃ by over half.", "The remaining notes are on the crystal's structure and ground state.", "The ground state's two gaps alone don't show whether spin–orbit coupling has inverted the bands.", "r²SCAN+rVV10 puts Cu's and Ag's filled d levels too high, so such a compound's gap is typically 0.6 to 1.1 eV too narrow, and can close.", "With spin–orbit coupling a gap in r²SCAN+rVV10 is usually too narrow, unless the bands are inverted, so it needn't be nearer the real one than the gap without."], "values": {"sites": {"Rb": {"Vzz_1e21_V_per_m2": -2.33, "asymmetry": 0.13, "isotope": "87Rb", "quadrupole_coupling_size_MHz": 7.51, "highest_NQR_line_MHz": 3.76}, "Cu": {"Vzz_1e21_V_per_m2": 2.04, "asymmetry": 0.0, "Vzz_axis": "at 18° to its shortest bond (to Te)", "isotope": "63Cu", "quadrupole_coupling_size_MHz": 10.9, "highest_NQR_line_MHz": 5.43}, "Hf": {"Vzz_1e21_V_per_m2": -9.5, "asymmetry": 0.06, "isotope": "177Hf", "quadrupole_coupling_size_MHz": 774, "highest_NQR_line_MHz": 166}, "Te1": {"Vzz_1e21_V_per_m2": 11.8, "asymmetry": 0.63}, "Te2": {"Vzz_1e21_V_per_m2": -13.6, "asymmetry": 0.48}, "Te3": {"Vzz_1e21_V_per_m2": -6.73, "asymmetry": 0.22}}}, "structure": {"cell": {"a": 9.467, "b": 4.141, "c": 10.343, "beta": 112.98}, "sites": [["Rb", "2e", 0.2651, 0.25, 0.2372], ["Cu", "2e", 0.4166, 0.25, 0.9005], ["Hf", "2e", 0.8051, 0.25, 0.333], ["Te", "2e", 0.3928, 0.25, 0.64], ["Te", "2e", 0.7206, 0.25, 0.0427], ["Te", "2e", 0.9679, 0.25, 0.6436]], "relaxed_in": "r²SCAN+rVV10", "starting_structure": "a calculated one, made by putting other elements into a structure from the Materials Project or the Crystallography Open Database and relaxing it with the learned potential PET-OMat"}, "ground_state": {"method": "r²SCAN+rVV10", "program": "dft", "energy_above_hull_meV_per_atom": 0, "magnetic_order": "none"}, "notes_on_the_results": {"notes": ["By Löwdin's projections, Cu's d orbitals hold 9.81 electrons, and dxy + dx²−y² − (dxz + dyz)/2 − dz² is +0.03, with z along the axis of Vzz. These counts move charge from anions to cations, so they compare only between sites with like neighbours, and to about 0.03 electron. A positive imbalance makes Vzz more positive, but uneven p orbitals, which aren't counted, often outweigh it."]}, "run_times": {"this_property": ["r²SCAN+rVV10 single point with electric field gradients (12 atoms, 120 k-points): 31 s on 16 vCPUs (Intel Xeon).", "r²SCAN+rVV10 single point (12 atoms, 120 k-points): 22 s on 16 vCPUs (Intel Xeon).", "Together these used 14 vCPU-minutes."]}}